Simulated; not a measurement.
{"formula": "Zr3BS2", "space_group": "C2/m", "property": "electric field gradients and quadrupole couplings", "method": {"name": "r²SCAN", "program": "dft", "known_error": "In our tests on 74 crystals, 83 quadrupole couplings of various elements lay typically 10% from the measured ones, and within 25% four times in five, though small ones can be far off."}, "notes": ["The gradients are for atoms at rest. Vzz is the tensor's principal value of largest size. A coupling is the size of eQVzz/h, for the isotope's tabulated quadrupole moment Q (Stone, IAEA, INDC(NDS)-0833, 2021). A site's number counts its element's sites in the structure's order."], "caution": "Some of these results are doubtful; see the notes after them.", "values": {"sites": {"Zr1": {"Vzz_1e21_V_per_m2": 5.96, "asymmetry": 0.34, "isotope": "91Zr", "quadrupole_coupling_size_MHz": 25.3, "highest_NQR_line_MHz": 7.44}, "Zr2": {"Vzz_1e21_V_per_m2": 6.37, "asymmetry": 0.45, "isotope": "91Zr", "quadrupole_coupling_size_MHz": 27.1, "highest_NQR_line_MHz": 7.84}, "B": {"Vzz_1e21_V_per_m2": -0.03}, "S1": {"Vzz_1e21_V_per_m2": 0.52, "asymmetry": 0.23, "isotope": "33S", "quadrupole_coupling_size_MHz": 0.868, "highest_NQR_line_MHz": 0.438}, "S2": {"Vzz_1e21_V_per_m2": -2.42, "asymmetry": 0.15, "isotope": "33S", "quadrupole_coupling_size_MHz": 4.06, "highest_NQR_line_MHz": 2.04}, "S3": {"Vzz_1e21_V_per_m2": 1.02, "asymmetry": 0.82, "isotope": "33S", "quadrupole_coupling_size_MHz": 1.71, "highest_NQR_line_MHz": 0.949}}}, "structure": {"cell": {"a": 6.266, "b": 10.831, "c": 6.408, "beta": 108.82}, "sites": [["Zr", "4i", 0.2915, 0, 0.7872], ["Zr", "8j", 0.2475, 0.3195, 0.7855], ["B", "4g", 0, 0.3325, 0], ["S", "2a", 0, 0, 0], ["S", "2d", 0, 0.5, 0.5], ["S", "4h", 0, 0.1614, 0.5]], "relaxed_in": "r²SCAN", "starting_structure": "a calculated one from the Alexandria database"}, "ground_state": {"method": "r²SCAN", "program": "dft", "energy_above_hull_meV_per_atom": 32, "magnetic_order": "none"}, "notes_on_the_results": {"notes": ["By Löwdin's projections, B's p orbital along the axis of Vzz holds 0.93 electrons, and the two across it 0.94 each on average. These counts move charge from anions to cations, so they compare only between sites with like neighbours, and to about 0.03 electron. In our tests an imbalance of under 0.2 electron followed the gradient poorly.", "At Zr1, Zr2, S1, S2 and S3, a coarser mesh of k-points may change the gradient by up to a quarter, or by 0.04 × 10²¹ V/m² where it is small.", "At B the asymmetry comes out as 0.26, with Vzz at 20° to its shortest bond (to Zr), and 11B's coupling and highest NQR line as 0.025 and 0.013 MHz. Only Vzz is given as a value, and it shows only that the gradient is near zero, since in a metal so small a one may be mostly the k-mesh's noise.", "Where the asymmetry is near 1, Vzz's sign and axis say little."]}, "run_times": {"this_property": ["r²SCAN single point with electric field gradients, 2 runs (12 atoms): 9 s (8×8×8 k-mesh) and 17 s (10×10×10 k-mesh) on 16 vCPUs (AMD EPYC).", "r²SCAN single point (12 atoms, 8×8×8 k-mesh): 15 s on 16 vCPUs (AMD EPYC).", "Together these used 11 vCPU-minutes."]}}